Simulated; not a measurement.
{"property": "capture of carriers at a defect's level", "host": "4H-SiC", "formula": "SiC", "space_group": "P6_3mc", "defect": "B on a site of C next to F on a site of C", "symbol": "B_C–F_C", "level": "(+1/0)", "lies_on": "the quasi-cubic site of C and the quasi-cubic site of C", "series": ["Capture at the levels of B_C–F_C in 4H-SiC", "Capture at the (+1/0) level of B_C in 4H-SiC, alone and with a neighbouring defect", "Capture at the (+1/0) level of F_C in 4H-SiC, alone and with a neighbouring defect"], "method": "Every value is calculated by DFT, and not measured, in our plane-wave PAW DFT code. Each is under its method's name: the screened hybrid HSE06; DD-r²SCAN, which is r²SCAN with a share of 1/ε∞ = 0.151 of unscreened exact exchange; the middle-range hybrid HISS; or plain r²SCAN, whose gap is too narrow. The cell has 160 sites, on r²SCAN's lattice, with a shifted 2×2×2 k-mesh and smooth cutoffs centred on 510 eV (HSE06 and HISS) and 570 eV (DD-r²SCAN and r²SCAN). Each charge's start came from a search of many sites, shapes and spins in r²SCAN and HSE06, on an earlier build. HSE06 relaxed those starts. To find two states that a downhill path joins, one charge's structure is then given the other charge and relaxed. Each method relaxed both states at those spins, and followed each along the line through the minima, with closed shells kept unpolarised. Lower electronic states were searched for at both minima's structures, and not at the other points. The points take a looser SCF tolerance than the default, which moved a test's energy by under 0.2 meV. Where the carrier leaves its orbital on the defect, the difference of the two curves is extended as a straight line. Levels have Kumagai and Oba's correction (Phys. Rev. B 89, 195205), and count from that method's own band edges. The ions beyond the cell are added, as a second vibration that a point charge displaces, to the relaxation energies, Huang–Rhys factors, light, barriers and cross-sections. Cross-sections follow Alkauskas, Yan and Van de Walle (Phys. Rev. B 90, 075202), on each method's anharmonic curves. All take HSE06's electron–phonon coupling with the bands within 26 meV of the edge, uncorrected for the cell's charge, and a point charge's Sommerfeld factor at HSE06's harmonic mean mass. That analysis is by our own code. There is no spin–orbit coupling, dispersion term, vibrational entropy or narrowing of the gap by vibrations.", "lab_check": {"result": "This kind missed most of the marks that were set before it was compared with measurements. Only its levels passed. The figures are HSE06's, mostly for Si, Ge and GaN, and no gate oxide or silicon nitride was checked.", "levels": "Passed in HSE06 and DD-r²SCAN, and missed in the other two. 55 of 57 were found, and missed by 0.13 eV on average (10% of the gap), and by up to 0.67. DD-r²SCAN's missed by 0.13, HISS's by 0.18 and r²SCAN's by 0.28. Differences within a host missed by 0.14 eV, which is 90% of their mean size, though those over 0.2 eV had the right sign in 93% of pairs. The only three in oxides (Ga₂O₃ and ZnO) were all about 0.4 eV too shallow (34 to 71% of their depth). HSE06's gaps of GaN and AlN are 8% too narrow, and the other hybrids' 5 to 16% too wide. Oxides' gaps may be further off.", "relaxation_energies": "Missed. 20 were too large by 0.17 eV on average (53% of the measured mean), as an offset and not a factor, and the other hybrids' were larger still. In GaN about 0.07 eV of that comes from how the measured ones are defined. Changes within a host were good to 28%, and those over 0.1 eV had the right sign in 96% of pairs. Ten phonon energies were 37% too low, largely as they leave out the ions beyond the cell.", "light": "Missed. All 16 energies were too low, by 0.45 eV on average (17%; DD-r²SCAN's missed by 12% and HISS's by 11%) and by up to 1.3 in ZnO, though changes over 0.2 eV within a host all had the right sign. Ten widths in GaN were within 11% on average, but their order was unreliable.", "cross_sections": "Missed badly. 30 of 44 got a value. The 16 that release under three times their relaxation energy were off by a median factor of 10, and by up to 10⁵. The other 14 were off by a median factor of about 6,000, and by up to 10¹⁰ or more, nearly all too low, as were all 7 at attractive centres.", "barriers": "Missed. The cross-sections' own had a value for only 11, which missed by 0.02 eV on average, or as much as their size. Of the 16 classical barriers on the curves, 8 were under 0.1 eV, and the rest were 0.12 to 2.3 eV. So a high barrier or a small cross-section here doesn't show that the real capture is slow."}, "known_error": "A random sample, of 69 levels of 25 defects, was repeated in HSE06 in a cell about twice as large, at one k-point. In gaps over 2 eV the levels moved by 0.3% of the gap on average, the relaxation energies by 1.5% of their mean and the barriers by 5% of theirs. In narrower gaps those were 1.3%, 7% and 27%, the last mostly in a few cases. Cross-sections typically moved under twofold, but at worst by over 10⁵ (in Ge). By the later, fuller set of those repeats, about one in nine distances between the minima, and one in seven Huang–Rhys factors, moved by 10% or more. Searching 26 crossings in all coordinates changed their barriers by about 20% of their mean, and lowered 5 by over 0.1 eV. In a small cell, VASP's HSE06 repeated 172 sums of the two relaxation energies to 0.3% of their mean in the wider gaps, and to 0.5% in the narrower. In one more it ended in another electronic state, and was 55% higher. A barrier that rests on an extended curve is rough. Searching 61 defects again, with three times the random moves, found a lower state at 7 of their 183 stable charges (4%).", "definitions": "Q is the mass-weighted distance along the straight line from the higher charge's minimum (x = 0) to the lower's (x = 1). A charge's relaxation energy is its energy at the other's structure above its own minimum. Its phonon energy is from the cell's curvature along Q about that minimum, and its Huang–Rhys factor counts the phonons in its relaxation. A barrier on the curves is the least classical energy at which the two states meet, with the carrier at its band's edge. Tunnelling or a crossing off the line can make a real activation energy far lower, and a repulsive centre's field adds to it. Marcus's is (released − λ)²/4λ, for the mean relaxation energy λ, where the two are within twofold. A capture is inverted if it releases more than the final charge's relaxation energy. Light's energies are vertical ones, between the level and that band's edge. They're given where they lie in the gap and both charges keep the carrier on the defect, and don't show that it glows. A width is at half height, for a Gaussian. It takes one vibration along the line for all those in the cell, and so is narrower than they would give wherever soft and stiff ones both take part. A cross-section is for direct capture by many phonons alone, into one final structure, and is the coefficient over √(3kT/m), with the density-of-states mass. It leaves out capture through excited or hydrogen-like states, other vibrations, Auger capture and light, so a real one can be far larger. The carrier is taken to be in its band, though many oxides trap holes by themselves. A host's atom between the sites, with an empty site beside it, has sometimes just swung aside by about 1 Å, with its bonds whole. A small v is a vacancy.", "notes_with_values_in_HSE06_unless_they_name_another_method": ["Some of these results are doubtful; see the notes after them."], "band_gap_eV": {"HSE06": 3.14, "DD-r²SCAN": 3.5, "HISS": 3.68, "r²SCAN": 2.61}, "level_above_valence_band_eV": {"HSE06": 1.31, "DD-r²SCAN": 1.49, "HISS": 1.65, "r²SCAN": 0.99}, "distance_between_the_minima_u½Å": {"HSE06": 2.99, "DD-r²SCAN": 2.81, "HISS": 2.97, "r²SCAN": 2.82}, "longest_move_of_an_atom_Å": {"HSE06": 0.35, "DD-r²SCAN": 0.33, "HISS": 0.36, "r²SCAN": 0.33}, "part_of_each_relaxation_energy_from_ions_beyond_the_cell_eV": 0.09, "states": [{"charge": 1, "net_spin_μB": 1, "structure_in_HSE06": "One F lies 0.59 Å from a 4-fold site of C, with 2 Si at 1.83 to 1.86 Å. One B lies on a 4-fold site of C, with 4 Si at 1.87 to 1.96 Å. Those two atoms are 3.06 Å apart.", "relaxation_energy_eV": {"HSE06": 1.02, "DD-r²SCAN": 1.03, "HISS": 1.16, "r²SCAN": 0.91}, "phonon_energy_meV": {"HSE06": 27, "DD-r²SCAN": 29, "HISS": 29, "r²SCAN": 27}, "Huang_Rhys_factor": {"HSE06": 35.0, "DD-r²SCAN": 33.0, "HISS": 38.0, "r²SCAN": 31.0}}, {"charge": 0, "net_spin_μB": 0, "structure_in_HSE06": "One F lies 0.89 Å from a 4-fold site of C, with 2 Si at 1.78 Å. One B lies on a 4-fold site of C, with 4 Si at 1.93 to 1.98 Å. Those two atoms are 3.05 Å apart.", "relaxation_energy_eV": {"HSE06": 0.79, "DD-r²SCAN": 0.79, "HISS": 0.89, "r²SCAN": 0.71}, "phonon_energy_meV": {"HSE06": 34, "DD-r²SCAN": 35, "HISS": 36, "r²SCAN": 33}, "Huang_Rhys_factor": {"HSE06": 21.0, "DD-r²SCAN": 21.0, "HISS": 23.0, "r²SCAN": 19.0}}], "electron_capture": {"reaction": "B_C–F_C(+1) + e⁻ → B_C–F_C(0)", "centre": "attractive", "energy_released_eV": {"HSE06": 1.83, "DD-r²SCAN": 2.01, "HISS": 2.03, "r²SCAN": 1.62}, "barrier_on_the_curves_eV": {"HSE06": "not found, as the level stops moving", "DD-r²SCAN": "not found, as the level stops moving", "HISS": "not found, as the level stops moving", "r²SCAN": "not found, as the level stops moving"}, "Marcus's_barrier_eV": {"HSE06": 0.24, "DD-r²SCAN": 0.33, "HISS": 0.24, "r²SCAN": 0.2}, "emitted_light_eV": {"HSE06": 1.04, "DD-r²SCAN": 1.22, "HISS": 1.14, "r²SCAN": 0.91}, "its_width_at_0_K_eV": {"HSE06": 0.32, "DD-r²SCAN": 0.34, "HISS": 0.35, "r²SCAN": 0.32}, "absorbed_light_that_frees_the_carrier_eV": {"HSE06": 2.84, "DD-r²SCAN": 3.04, "HISS": 3.19, "r²SCAN": 2.53}, "no_cross_section": "The curves give none."}, "hole_capture": {"reaction": "B_C–F_C(0) + h⁺ → B_C–F_C(+1)", "centre": "neutral", "energy_released_eV": {"HSE06": 1.31, "DD-r²SCAN": 1.49, "HISS": 1.65, "r²SCAN": 0.99}, "barrier_rests_on_an_extended_curve_in": "HSE06, DD-r²SCAN, HISS and r²SCAN", "barrier_on_the_curves_eV": {"HSE06": 0.03, "DD-r²SCAN": 0.07, "HISS": 0.07, "r²SCAN": 0.0}, "Marcus's_barrier_eV": {"HSE06": 0.05, "DD-r²SCAN": 0.09, "HISS": 0.09, "r²SCAN": 0.01}, "emitted_light_eV": {"HSE06": 0.3, "DD-r²SCAN": 0.46, "HISS": 0.49, "r²SCAN": 0.08}, "absorbed_light_that_frees_the_carrier_eV": {"HSE06": 2.1, "DD-r²SCAN": 2.28, "HISS": 2.54, "r²SCAN": 1.69}, "direct_multiphonon_cross_section_at_300_K_cm²": {"HSE06": 5e-15, "DD-r²SCAN": 1.7e-15, "HISS": 1.9e-15, "r²SCAN": 9.7e-15}, "its_range_among_the_hybrids_in_decades": 0.5, "in_HSE06": {"coupling_eV_per_u½Å": 0.02, "coupling_taken_at": "B_C–F_C(+1)", "Sommerfeld_factor_at_300_K": 1.0, "coefficient_at_300_K_cm³_per_s": 4.6e-08, "cross_section_cm²": {"150 K": 5.9e-15, "450 K": 4.6e-15}, "its_activation_energy_near_300_K_eV": -0.01}}, "agreement_between_methods": {"the_level_lies": {"in the gap's lower half": "HSE06, DD-r²SCAN, HISS and r²SCAN"}, "the_electron's_capture_is": {"inverted": "HSE06, DD-r²SCAN, HISS and r²SCAN"}, "the_hole's_capture_is": {"inverted": "HSE06, DD-r²SCAN, HISS and r²SCAN"}, "range_of_λ_among_the_hybrids_as_percent_of_its_mean": 13}, "atoms_in_HSE06": {"orbital_that_takes_the_carrier": "By Löwdin's projections at x = 0.5 and one k-point, which can make like atoms differ, it has 33% on Si7 (mostly p) and 22% on Si3 (mostly p), and 7% on the half of the atoms that is furthest from the defect.", "columns": "atom | place at x = 0, in Å from the defect's middle | move to x = 1, in Å | moments at x = 0 and 1, in μB | Bader charges likewise", "nearest_atoms": ["F1 | 0.56 1.42 -0.17 | -0.19 0.13 -0.18 | 0.07 0.00 | -0.99 -1.00", "B1 | -0.56 -1.42 0.17 | 0.09 0.08 0.03 | 0.01 0.00 | -2.78 -2.65", "Si1 | -0.78 2.18 0.83 | -0.03 0.02 -0.01 | 0.03 0.00 | 2.91 2.91", "Si2 | 0.91 1.21 -1.98 | -0.02 0.01 -0.04 | 0.02 0.00 | 2.92 2.94", "Si3 | 1.04 -0.84 0.95 | 0.14 0.32 -0.02 | 0.13 0.00 | 2.40 1.99", "Si4 | -2.14 -0.57 0.84 | 0.03 0.01 -0.01 | 0.00 0.00 | 2.72 2.68", "Si5 | -0.56 -1.48 -1.75 | 0.01 0.02 0.03 | 0.00 0.00 | 2.74 2.70", "Si6 | -0.55 -3.27 0.83 | 0.03 0.06 -0.01 | 0.01 0.00 | 2.68 2.64", "Si7 | 2.73 2.14 0.92 | -0.16 -0.25 0.00 | 0.30 0.00 | 2.41 2.05", "C1 | 2.50 3.83 0.18 | -0.04 -0.10 0.01 | 0.02 0.00 | -2.85 -2.79", "C2 | 2.58 -1.49 0.19 | 0.03 0.00 0.01 | 0.02 0.00 | -2.88 -2.88", "C3 | 1.01 -0.60 2.77 | 0.01 0.01 0.03 | 0.02 0.00 | -2.87 -2.87"]}, "curves_in_HSE06": {"columns": "x | Q in u½Å | the cell's energy in eV above its own minimum, of B_C–F_C(+1) | of B_C–F_C(0). Brackets mark a point that the curve leaves out, as one charge's electrons are changing their state there or before it, and a dash one that wasn't obtained.", "points": ["-1.68 | -5.02 | 2.621 | (3.794)", "-1.30 | -3.88 | 1.445 | 2.627", "-0.90 | -2.69 | 0.636 | 1.781", "-0.41 | -1.21 | 0.122 | 1.111", "0.00 | 0.00 | 0.000 | 0.698", "0.25 | 0.75 | 0.051 | 0.458", "0.50 | 1.50 | 0.218 | 0.237", "0.75 | 2.24 | 0.515 | 0.068", "1.00 | 2.99 | 0.927 | 0.000", "1.37 | 4.10 | (1.464) | 0.206", "1.61 | 4.82 | – | 0.640", "1.86 | 5.57 | – | 1.450", "2.10 | 6.27 | – | 2.666"]}, "host_crystal": {"primitive_cell_Å": ["3.0779 0.0000 0.0000", "-1.5390 2.6655 0.0000", "0.0000 0.0000 10.0772"], "supercell_matrix": [[0, 4, 0], [2, -1, -1], [-5, -2, 0]], "nearest_image_Å": 12.3, "means_over_directions_in_r²SCAN": {"optical_permittivity": 6.64, "static_permittivity": 10.0, "mean_longitudinal_optical_phonon_meV": 121}, "masses_of_one_band_and_valley_in_HSE06": {"electron": {"density_of_states": 0.35, "harmonic_mean": 0.34}, "hole": {"density_of_states": 1.6, "harmonic_mean": 0.68}}}, "notes_on_the_results": {"notes_with_values_in_HSE06_unless_they_name_another_method": ["B_C–F_C(+1) is never the lowest charge (a negative U), by at least 0.15 eV: +2 and 0 are equal at 1.46 eV from the valence band's edge, though their lowest states and its own aren't all on one kind of site.", "In HSE06, DD-r²SCAN, HISS and r²SCAN the level stops moving along the line before it reaches the conduction band. An excited state, which an extended curve may follow, or other motions could still take it there, so this doesn't show that electrons are captured slowly.", "In r²SCAN the curves leave out one or more points at or between the minima, from where the energy or slope breaks from their trend, so barriers beyond that are less sure."]}, "run_times": ["HSE06 relaxation and search for lower electronic states in our DFT code, 3 runs (160 atoms): 25 to 31 s each on one H100.", "HSE06 in our DFT code: both charges' relaxations, the points of both curves, and the searches for lower electronic states (160 atoms): 231 s on one H100.", "HSE06 relaxation of the perfect supercell, and band edges in the primitive cell, in our DFT code (160 atoms): 17 s on one H200.", "HSE06 electron–phonon couplings with the band edges in our DFT code (160 atoms): 155 s on one H100.", "DD-r²SCAN in our DFT code: both charges' relaxations, the points of both curves, and the searches for lower electronic states (160 atoms): 295 s on one H100.", "DD-r²SCAN relaxation of the perfect supercell, and band edges in the primitive cell, in our DFT code (160 atoms): 17 s on one H200.", "HISS in our DFT code: both charges' relaxations, the points of both curves, and the searches for lower electronic states (160 atoms): 450 s on one H100.", "HISS relaxation of the perfect supercell, and band edges in the primitive cell, in our DFT code (160 atoms): 24 s on one H200.", "r²SCAN in our DFT code: both charges' relaxations, the points of both curves, and the searches for lower electronic states (160 atoms): 2,017 s on 32 vCPUs (Intel Xeon Platinum 8488C).", "r²SCAN relaxation of the perfect supercell, and band edges in the primitive cell, in our DFT code (160 atoms): 28 s on 32 vCPUs (AMD EPYC)."]}